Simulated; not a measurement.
{"material": "amorphous Ti₀.₈Ga₀.₂O₁.₉ on GaN", "family": "amorphous insulators on GaN and silicon carbide", "design": {"channel": "GaN", "host": "Ti", "guest": "Ga", "share": 0.2, "nitrogen": 0}, "what": "one periodic stack of amorphous Ti₀.₈Ga₀.₂O₁.₉ and GaN(0001), with two interfaces", "formula": "Ga128Ti32H18N120O85", "method": "Quenched from the melt with the learned potential PET-MAD, and partly relaxed in r²SCAN with the channel's inner planes held. The barriers use this stack's line-up, HSE06 edges for the channel, and dielectric-dependent PBE0 edges for the vibrating glass. The channel is two mirrored halves, whose backs are capped with hydrogen and face each other across a gap.", "check_against_measurements": {"summary": "Barriers for holes were compared with 18 photoemission values from three groups, mostly of simple oxides on GaN. A change of insulator within one group's values was 0.63 eV off, against 1.03 eV for predicting no change, but among the metal oxides alone it was hardly better than predicting no change. Barriers for electrons failed the same check (1.6 eV off, no better than no change), and oxynitrides, the interface's own dipole and the other properties are unchecked.", "properties": {"barrier for holes": {"bar": "missed, with an error in a change of 0.63 eV, where 0.5 was allowed and predicting no change gives 1.03", "least_change_taken_as_resolved": "0.65 eV"}}, "failed": {"barrier for electrons": "an error in a change of 1.63 eV, against a bar of 0.50 and 1.60 for predicting no change"}}, "known_limit": "Against 12 measured cases on GaN and SiC, ten of this method's conduction edges were within about 0.8 eV, as often high as low. MgO's was about 3 eV too low, and that of an oxide of Al and Ti 1.5 eV too high. So a change in the barrier for electrons between insulators was no better than predicting none.", "caveats": ["By our own rule, a cell is partly crystallised if its cations' strongest Bragg peak is over half a perfect crystal's. Glassy ones have 0.15 to 0.4 of it, and some lie between.", "The hybrid's gaps of these glasses can miss those of real films by about 2 eV either way. Silica's is 9.9 eV against a measured 8.9 (Afanas'ev and Stesmans, 2000), and MgO's barriers on GaN are 2.3 eV for holes and 0.1 for electrons, against a measured 1.2 and 2.8 (Supardan and colleagues, 2019)."], "against_photoemission": "This very pair wasn't compared. In the check's TiO₂ on GaN, the insulator's conduction edge over the channel's valence edge is 0.53 eV above one group's measured value, and the barrier for holes is 0.34 eV above one group's measured value. This design may miss by another amount.", "quench_ps": 13.8, "partly_crystallised": false, "strongest_bragg_peak_of_the_cations": 0.329, "barriers_ev": {"electrons": 0.966, "holes": 0.713}, "r2scan_gap_at_one_k_point_ev": 2.389, "largest_force_left_ev_angstrom": 0.247, "structure_from_learned_potential": {"lattice_angstrom": [[9.567, 5.524, 0.0], [-9.567, 5.524, 0.0], [0.0, 0.0, 48.616]], "sites_fractional": [["Ga", 0.9943, 0.4936, 0.5751], ["Ga", 0.1622, 0.8342, 0.5758], ["Ga", 0.991, 0.9952, 0.577], ["Ga", 0.1618, 0.3337, 0.5772], ["Ga", 0.3337, 0.6721, 0.5766], ["Ga", 0.3303, 0.167, 0.5775], ["Ga", 0.4916, 0.497, 0.5792], ["Ga", 0.6635, 0.8371, 0.5766], ["Ga", 0.493, 0.9997, 0.5767], ["Ga", 0.6609, 0.3333, 0.577], ["Ga", 0.8334, 0.6659, 0.5758], ["Ga", 0.8292, 0.1626, 0.5762], ["N", 0.1617, 0.6647, 0.5647], ["N", 0.3284, 0.0014, 0.5631], ["N", 0.1616, 0.1653, 0.5655], ["N", 0.3296, 0.501, 0.5643], ["N", 0.4967, 0.8357, 0.5626], ["N", 0.4954, 0.3345, 0.5643], ["N", 0.6619, 0.6645, 0.5662], ["N", 0.8293, 0.9969, 0.5625], ["N", 0.6616, 0.167, 0.5646], ["N", 0.8286, 0.4965, 0.5631], ["N", 0.996, 0.8323, 0.5625], ["N", 0.9972, 0.3308, 0.5626], ["Ga", 0.1664, 0.6666, 0.5238], ["Ga", 0.3331, 0.0006, 0.5234], ["Ga", 0.166, 0.1663, 0.5244], ["Ga", 0.3331, 0.5001, 0.5241], ["Ga", 0.4997, 0.8339, 0.5233], ["Ga", 0.4994, 0.3337, 0.524], ["Ga", 0.6655, 0.6662, 0.5246], ["Ga", 0.833, 0.9994, 0.5232], ["Ga", 0.666, 0.1667, 0.524], ["Ga", 0.8325, 0.4993, 0.5233], ["Ga", 0.9997, 0.8335, 0.5231], ["Ga", 0.9999, 0.3327, 0.5232], ["N", 0.0, 0.5, 0.5105], ["N", 0.1667, 0.8333, 0.5105], ["N", 0.0, 0.0, 0.5105], ["N", 0.1667, 0.3333, 0.5105], ["N", 0.3333, 0.6667, 0.5105], ["N", 0.3333, 0.1667, 0.5105], ["N", 0.5, 0.5, 0.5105], ["N", 0.6667, 0.8333, 0.5105], ["N", 0.5, 0.0, 0.5105], ["N", 0.6667, 0.3333, 0.5105], ["N", 0.8333, 0.6667, 0.5105], ["N", 0.8333, 0.1667, 0.5105], ["Ga", 0.0, 0.5, 0.4703], ["Ga", 0.1667, 0.8333, 0.4703], ["Ga", 0.0, 0.0, 0.4703], ["Ga", 0.1667, 0.3333, 0.4703], ["Ga", 0.3333, 0.6667, 0.4703], ["Ga", 0.3333, 0.1667, 0.4703], ["Ga", 0.5, 0.5, 0.4703], ["Ga", 0.6667, 0.8333, 0.4703], ["Ga", 0.5, 0.0, 0.4703], ["Ga", 0.6667, 0.3333, 0.4703], ["Ga", 0.8333, 0.6667, 0.4703], ["Ga", 0.8333, 0.1667, 0.4703], ["N", 0.1667, 0.6667, 0.4571], ["N", 0.3333, 1.0, 0.4571], ["N", 0.1667, 0.1667, 0.4571], ["N", 0.3333, 0.5, 0.4571], ["N", 0.5, 0.8333, 0.4571], ["N", 0.5, 0.3333, 0.4571], ["N", 0.6667, 0.6667, 0.4571], ["N", 0.8333, 1.0, 0.4571], ["N", 0.6667, 0.1667, 0.4571], ["N", 0.8333, 0.5, 0.4571], ["N", 0.0, 0.8333, 0.4571], ["N", 1.0, 0.3333, 0.4571], ["Ga", 0.1667, 0.6667, 0.4169], ["Ga", 0.3333, 1.0, 0.4169], ["Ga", 0.1667, 0.1667, 0.4169], ["Ga", 0.3333, 0.5, 0.4169], ["Ga", 0.5, 0.8333, 0.4169], ["Ga", 0.5, 0.3333, 0.4169], ["Ga", 0.6667, 0.6667, 0.4169], ["Ga", 0.8333, 1.0, 0.4169], ["Ga", 0.6667, 0.1667, 0.4169], ["Ga", 0.8333, 0.5, 0.4169], ["Ga", 0.0, 0.8333, 0.4169], ["Ga", 1.0, 0.3333, 0.4169], ["N", 0.0, 0.5, 0.4037], ["N", 0.1667, 0.8333, 0.4037], ["N", 0.0, 0.0, 0.4037], ["N", 0.1667, 0.3333, 0.4037], ["N", 0.3333, 0.6667, 0.4037], ["N", 0.3333, 0.1667, 0.4037], ["N", 0.5, 0.5, 0.4037], ["N", 0.6667, 0.8333, 0.4037], ["N", 0.5, 0.0, 0.4037], ["N", 0.6667, 0.3333, 0.4037], ["N", 0.8333, 0.6667, 0.4037], ["N", 0.8333, 0.1667, 0.4037], ["Ga", 0.0, 0.5, 0.3634], ["Ga", 0.1667, 0.8333, 0.3634], ["Ga", 0.0, 0.0, 0.3634], ["Ga", 0.1667, 0.3333, 0.3634], ["Ga", 0.3333, 0.6667, 0.3634], ["Ga", 0.3333, 0.1667, 0.3634], ["Ga", 0.5, 0.5, 0.3634], ["Ga", 0.6667, 0.8333, 0.3634], ["Ga", 0.5, 0.0, 0.3634], ["Ga", 0.6667, 0.3333, 0.3634], ["Ga", 0.8333, 0.6667, 0.3634], ["Ga", 0.8333, 0.1667, 0.3634], ["N", 0.1667, 0.6667, 0.3503], ["N", 0.3333, 1.0, 0.3503], ["N", 0.1667, 0.1667, 0.3503], ["N", 0.3333, 0.5, 0.3503], ["N", 0.5, 0.8333, 0.3503], ["N", 0.5, 0.3333, 0.3503], ["N", 0.6667, 0.6667, 0.3503], ["N", 0.8333, 1.0, 0.3503], ["N", 0.6667, 0.1667, 0.3503], ["N", 0.8333, 0.5, 0.3503], ["N", 0.0, 0.8333, 0.3503], ["N", 1.0, 0.3333, 0.3503], ["H", 0.3333, 1.0, 0.3293], ["H", 0.1667, 0.1667, 0.3293], ["H", 0.3333, 0.5, 0.3293], ["H", 0.5, 0.8333, 0.3293], ["H", 0.6667, 0.6667, 0.3293], ["H", 0.6667, 0.1667, 0.3293], ["H", 0.8333, 0.5, 0.3293], ["H", 0.0, 0.8333, 0.3293], ["H", 1.0, 0.3333, 0.3293], ["Ga", 0.0009, 0.5069, 0.0014], ["Ga", 0.1699, 0.8373, 0.0007], ["Ga", 0.0012, 0.0014, 0.9994], ["Ga", 0.167, 0.3375, 0.9992], ["Ga", 0.3322, 0.6671, 0.0011], ["Ga", 0.3331, 0.1697, 0.9997], ["Ga", 0.4984, 0.4984, 0.0007], ["Ga", 0.6661, 0.8371, 0.9991], ["Ga", 0.5016, 0.003, 0.0005], ["Ga", 0.668, 0.3397, 0.0005], ["Ga", 0.838, 0.6693, 0.9992], ["Ga", 0.8376, 0.1695, 0.0001], ["N", 0.1696, 0.6721, 0.0142], ["N", 0.3357, 0.0046, 0.013], ["N", 0.1653, 0.1695, 0.0128], ["N", 0.3331, 0.5007, 0.0136], ["N", 0.5004, 0.8343, 0.0132], ["N", 0.4984, 0.3324, 0.0138], ["N", 0.6678, 0.6686, 0.0113], ["N", 0.8336, 0.9999, 0.0131], ["N", 0.6703, 0.1717, 0.0122], ["N", 0.8332, 0.5041, 0.0142], ["N", 0.0017, 0.8359, 0.0134], ["N", 0.0026, 0.3399, 0.013], ["Ga", 0.1672, 0.6676, 0.0538], ["Ga", 0.3336, 0.0008, 0.0533], ["Ga", 0.1664, 0.167, 0.053], ["Ga", 0.333, 0.4996, 0.0535], ["Ga", 0.5004, 0.8333, 0.0533], ["Ga", 0.4996, 0.3328, 0.0536], ["Ga", 0.6673, 0.6672, 0.0526], ["Ga", 0.8336, 0.9997, 0.0532], ["Ga", 0.6676, 0.1678, 0.053], ["Ga", 0.8333, 0.5008, 0.0538], ["Ga", 0.0, 0.8336, 0.0533], ["Ga", 0.0008, 0.3343, 0.0532], ["N", 0.0, 0.5, 0.0666], ["N", 0.1667, 0.8333, 0.0666], ["N", 0.0, 0.0, 0.0666], ["N", 0.1667, 0.3333, 0.0666], ["N", 0.3333, 0.6667, 0.0666], ["N", 0.3333, 0.1667, 0.0666], ["N", 0.5, 0.5, 0.0666], ["N", 0.6667, 0.8333, 0.0666], ["N", 0.5, 0.0, 0.0666], ["N", 0.6667, 0.3333, 0.0666], ["N", 0.8333, 0.6667, 0.0666], ["N", 0.8333, 0.1667, 0.0666], ["Ga", 0.0, 0.5, 0.1068], ["Ga", 0.1667, 0.8333, 0.1068], ["Ga", 0.0, 0.0, 0.1068], ["Ga", 0.1667, 0.3333, 0.1068], ["Ga", 0.3333, 0.6667, 0.1068], ["Ga", 0.3333, 0.1667, 0.1068], ["Ga", 0.5, 0.5, 0.1068], ["Ga", 0.6667, 0.8333, 0.1068], ["Ga", 0.5, 0.0, 0.1068], ["Ga", 0.6667, 0.3333, 0.1068], ["Ga", 0.8333, 0.6667, 0.1068], ["Ga", 0.8333, 0.1667, 0.1068], ["N", 0.1667, 0.6667, 0.12], ["N", 0.3333, 1.0, 0.12], ["N", 0.1667, 0.1667, 0.12], ["N", 0.3333, 0.5, 0.12], ["N", 0.5, 0.8333, 0.12], ["N", 0.5, 0.3333, 0.12], ["N", 0.6667, 0.6667, 0.12], ["N", 0.8333, 1.0, 0.12], ["N", 0.6667, 0.1667, 0.12], ["N", 0.8333, 0.5, 0.12], ["N", 0.0, 0.8333, 0.12], ["N", 1.0, 0.3333, 0.12], ["Ga", 0.1667, 0.6667, 0.1603], ["Ga", 0.3333, 1.0, 0.1603], ["Ga", 0.1667, 0.1667, 0.1603], ["Ga", 0.3333, 0.5, 0.1603], ["Ga", 0.5, 0.8333, 0.1603], ["Ga", 0.5, 0.3333, 0.1603], ["Ga", 0.6667, 0.6667, 0.1603], ["Ga", 0.8333, 1.0, 0.1603], ["Ga", 0.6667, 0.1667, 0.1603], ["Ga", 0.8333, 0.5, 0.1603], ["Ga", 0.0, 0.8333, 0.1603], ["Ga", 1.0, 0.3333, 0.1603], ["N", 0.0, 0.5, 0.1734], ["N", 0.1667, 0.8333, 0.1734], ["N", 0.0, 0.0, 0.1734], ["N", 0.1667, 0.3333, 0.1734], ["N", 0.3333, 0.6667, 0.1734], ["N", 0.3333, 0.1667, 0.1734], ["N", 0.5, 0.5, 0.1734], ["N", 0.6667, 0.8333, 0.1734], ["N", 0.5, 0.0, 0.1734], ["N", 0.6667, 0.3333, 0.1734], ["N", 0.8333, 0.6667, 0.1734], ["N", 0.8333, 0.1667, 0.1734], ["Ga", 0.0, 0.5, 0.2137], ["Ga", 0.1667, 0.8333, 0.2137], ["Ga", 0.0, 0.0, 0.2137], ["Ga", 0.1667, 0.3333, 0.2137], ["Ga", 0.3333, 0.6667, 0.2137], ["Ga", 0.3333, 0.1667, 0.2137], ["Ga", 0.5, 0.5, 0.2137], ["Ga", 0.6667, 0.8333, 0.2137], ["Ga", 0.5, 0.0, 0.2137], ["Ga", 0.6667, 0.3333, 0.2137], ["Ga", 0.8333, 0.6667, 0.2137], ["Ga", 0.8333, 0.1667, 0.2137], ["N", 0.1667, 0.6667, 0.2269], ["N", 0.3333, 1.0, 0.2269], ["N", 0.1667, 0.1667, 0.2269], ["N", 0.3333, 0.5, 0.2269], ["N", 0.5, 0.8333, 0.2269], ["N", 0.5, 0.3333, 0.2269], ["N", 0.6667, 0.6667, 0.2269], ["N", 0.8333, 1.0, 0.2269], ["N", 0.6667, 0.1667, 0.2269], ["N", 0.8333, 0.5, 0.2269], ["N", 0.0, 0.8333, 0.2269], ["N", 1.0, 0.3333, 0.2269], ["H", 0.3333, 1.0, 0.2478], ["H", 0.1667, 0.1667, 0.2478], ["H", 0.3333, 0.5, 0.2478], ["H", 0.5, 0.8333, 0.2478], ["H", 0.6667, 0.6667, 0.2478], ["H", 0.6667, 0.1667, 0.2478], ["H", 0.8333, 0.5, 0.2478], ["H", 0.0, 0.8333, 0.2478], ["H", 1.0, 0.3333, 0.2478], ["Ti", 0.5179, 0.8706, 0.634], ["O", 0.8977, 0.4477, 0.8678], ["Ti", 0.7641, 0.0039, 0.8939], ["O", 0.3086, 0.064, 0.8576], ["Ti", 0.9129, 0.5068, 0.6916], ["O", 0.2975, 0.0491, 0.908], ["O", 0.4745, 0.0401, 0.7595], ["Ga", 0.4964, 0.326, 0.6373], ["O", 0.8803, 0.173, 0.9638], ["O", 0.6126, 0.882, 0.7614], ["O", 0.2716, 0.9073, 0.8061], ["O", 0.8518, 0.0742, 0.8619], ["Ti", 0.0005, 0.1899, 0.938], ["Ti", 0.3329, 0.3501, 0.9401], ["Ti", 0.6051, 0.0164, 0.7422], ["Ti", 0.2903, 0.1822, 0.8333], ["Ti", 0.5739, 0.6979, 0.7703], ["O", 0.37, 0.312, 0.8616], ["Ti", 0.7701, 0.1536, 0.8002], ["O", 0.0706, 0.441, 0.7611], ["O", 0.5013, 0.7486, 0.6622], ["O", 0.3892, 0.5895, 0.7625], ["O", 0.0005, 0.5602, 0.9659], ["O", 0.4049, 0.1999, 0.8044], ["O", 0.9758, 0.297, 0.9134], ["O", 0.857, 0.0592, 0.8081], ["O", 0.6226, 0.0165, 0.6651], ["O", 0.7196, 0.4974, 0.8303], ["O", 0.0521, 0.8474, 0.9165], ["O", 0.0151, 0.6191, 0.6557], ["O", 0.1038, 0.6047, 0.9171], ["O", 0.8544, 0.3358, 0.8078], ["Ti", 0.1963, 0.6758, 0.667], ["O", 0.7662, 0.1767, 0.7608], ["Ti", 0.2289, 0.588, 0.773], ["O", 0.8066, 0.8137, 0.836], ["O", 0.2218, 0.6273, 0.8093], ["O", 0.1146, 0.123, 0.8243], ["Ti", 0.8436, 0.4937, 0.6315], ["O", 0.6716, 0.3888, 0.9644], ["Ga", 0.3199, 0.5164, 0.6307], ["O", 0.8776, 0.6552, 0.6126], ["O", 0.5927, 0.2659, 0.8743], ["Ti", 0.1552, 0.7397, 0.8223], ["O", 0.0137, 0.7764, 0.7398], ["O", 0.4818, 0.8815, 0.712], ["O", 0.5083, 0.9925, 0.9631], ["O", 0.1426, 0.9619, 0.6561], ["O", 0.156, 0.36, 0.6155], ["O", 0.244, 0.7412, 0.7553], ["Ti", 0.1465, 0.9132, 0.8799], ["Ti", 0.1772, 0.0291, 0.9375], ["O", 0.8437, 0.1495, 0.6122], ["Ti", 0.9302, 0.0061, 0.8377], ["O", 0.8631, 0.6996, 0.9603], ["O", 0.9507, 0.4401, 0.6132], ["O", 0.5722, 0.4634, 0.6643], ["Ga", 0.8889, 0.3633, 0.7522], ["Ti", 0.2803, 0.6252, 0.9284], ["O", 0.3106, 0.6449, 0.9638], ["O", 0.6337, 0.8219, 0.8988], ["O", 0.1414, 0.7736, 0.8591], ["O", 0.6964, 0.6617, 0.754], ["Ti", 0.6976, 0.6199, 0.6818], ["Ga", 0.947, 0.4406, 0.9036], ["O", 0.9268, 0.2458, 0.6665], ["O", 0.6719, 0.5703, 0.8763], ["O", 0.3313, 0.8647, 0.6603], ["Ti", 0.9902, 0.8379, 0.6354], ["O", 0.58, 0.6439, 0.8049], ["Ti", 0.772, 0.1726, 0.6875], ["O", 0.4677, 0.463, 0.9634], ["Ti", 0.4493, 0.0319, 0.6896], ["Ga", 0.8181, 0.833, 0.9424], ["O", 0.6612, 0.3702, 0.6154], ["Ti", 0.1769, 0.8012, 0.7289], ["Ti", 0.4335, 0.0557, 0.7956], ["O", 0.6645, 0.0633, 0.9141], ["O", 0.1664, 0.8518, 0.9622], ["Ti", 0.6038, 0.8585, 0.691], ["O", 0.2251, 0.5351, 0.6605], ["O", 0.2929, 0.9669, 0.7106], ["O", 0.8189, 0.4791, 0.7647], ["O", 0.3112, 0.1685, 0.9615], ["O", 0.4447, 0.4613, 0.6172], ["O", 0.6789, 0.6529, 0.926], ["O", 0.4541, 0.9784, 0.614], ["Ti", 0.7342, 0.4438, 0.8677], ["O", 0.7586, 0.0344, 0.709], ["O", 0.44, 0.1458, 0.6615], ["Ti", 0.4178, 0.2143, 0.8851], ["O", 0.3996, 0.7977, 0.9185], ["O", 0.4824, 0.3498, 0.9167], ["O", 0.5894, 0.0747, 0.8121], ["O", 0.9602, 0.9456, 0.6135], ["O", 0.3523, 0.1718, 0.6158], ["O", 0.8049, 0.5716, 0.7074], ["Ti", 0.6584, 0.6447, 0.8376], ["Ti", 0.0284, 0.6995, 0.9436], ["O", 0.6469, 0.7249, 0.7016], ["O", 0.6721, 0.8537, 0.9602], ["O", 0.1582, 0.8569, 0.6132], ["O", 0.7984, 0.476, 0.9136], ["O", 0.0305, 0.9584, 0.8665], ["O", 0.1194, 0.6502, 0.7023], ["O", 0.8821, 0.3596, 0.7131], ["O", 0.7915, 0.3966, 0.6652], ["O", 0.1709, 0.3334, 0.9602], ["O", 0.9889, 0.6669, 0.8066], ["Ga", 0.9781, 0.2887, 0.631], ["O", 0.3556, 0.6845, 0.6145], ["Ti", 0.2989, 0.0002, 0.637], ["Ti", 0.5506, 0.6285, 0.894], ["Ti", 0.6604, 0.475, 0.935], ["O", 0.6054, 0.1543, 0.7082], ["O", 0.3665, 0.521, 0.9152], ["O", 0.0033, 0.9916, 0.961], ["Ti", 0.5626, 0.9196, 0.9375], ["Ga", 0.8402, 0.4922, 0.8041], ["O", 0.5169, 0.6467, 0.8589], ["Ga", 0.8368, 0.6339, 0.7458], ["O", 0.1697, 0.1816, 0.9219], ["O", 0.6413, 0.8632, 0.6131], ["O", 0.8826, 0.9989, 0.9195], ["O", 0.8357, 0.7379, 0.6598]]}, "structure_after_r2scan": {"lattice_angstrom": [[9.567, 5.524, 0.0], [-9.567, 5.524, 0.0], [0.0, 0.0, 48.616]], "sites_fractional": [["Ga", 0.9952, 0.4958, 0.5758], ["Ga", 0.1642, 0.835, 0.5757], ["Ga", 0.9942, 0.9975, 0.5779], ["Ga", 0.1636, 0.3363, 0.5785], ["Ga", 0.3353, 0.6714, 0.5762], ["Ga", 0.3344, 0.1669, 0.5791], ["Ga", 0.4943, 0.4998, 0.5776], ["Ga", 0.6665, 0.8382, 0.5758], ["Ga", 0.4964, 0.0001, 0.5776], ["Ga", 0.667, 0.3392, 0.577], ["Ga", 0.8388, 0.6688, 0.5741], ["Ga", 0.8335, 0.1642, 0.5777], ["N", 0.164, 0.6658, 0.5647], ["N", 0.3327, 0.0033, 0.5637], ["N", 0.1663, 0.1681, 0.5668], ["N", 0.3304, 0.5011, 0.5639], ["N", 0.4988, 0.8368, 0.5626], ["N", 0.4971, 0.3343, 0.5645], ["N", 0.6656, 0.6663, 0.5655], ["N", 0.8335, 0.9998, 0.5628], ["N", 0.6655, 0.1691, 0.5657], ["N", 0.8318, 0.4984, 0.5621], ["N", 0.0012, 0.8381, 0.562], ["N", 0.9997, 0.3326, 0.5632], ["Ga", 0.1662, 0.6664, 0.5239], ["Ga", 0.3338, 0.0011, 0.5238], ["Ga", 0.1667, 0.1668, 0.525], ["Ga", 0.3324, 0.4997, 0.5239], ["Ga", 0.4998, 0.8342, 0.5233], ["Ga", 0.4993, 0.3331, 0.5241], ["Ga", 0.666, 0.6665, 0.5241], ["Ga", 0.834, 0.0003, 0.5235], ["Ga", 0.6667, 0.1668, 0.5246], ["Ga", 0.833, 0.4991, 0.5228], ["Ga", 0.0007, 0.8348, 0.5229], ["Ga", 0.0002, 0.3328, 0.5237], ["N", 0.0, 0.5, 0.5105], ["N", 0.1667, 0.8333, 0.5105], ["N", 0.0, 0.0, 0.5105], ["N", 0.1667, 0.3333, 0.5105], ["N", 0.3333, 0.6667, 0.5105], ["N", 0.3333, 0.1667, 0.5105], ["N", 0.5, 0.5, 0.5105], ["N", 0.6667, 0.8333, 0.5105], ["N", 0.5, 0.0, 0.5105], ["N", 0.6667, 0.3333, 0.5105], ["N", 0.8333, 0.6667, 0.5105], ["N", 0.8333, 0.1667, 0.5105], ["Ga", 0.0, 0.5, 0.4703], ["Ga", 0.1667, 0.8333, 0.4703], ["Ga", 0.0, 0.0, 0.4703], ["Ga", 0.1667, 0.3333, 0.4703], ["Ga", 0.3333, 0.6667, 0.4703], ["Ga", 0.3333, 0.1667, 0.4703], ["Ga", 0.5, 0.5, 0.4703], ["Ga", 0.6667, 0.8333, 0.4703], ["Ga", 0.5, 0.0, 0.4703], ["Ga", 0.6667, 0.3333, 0.4703], ["Ga", 0.8333, 0.6667, 0.4703], ["Ga", 0.8333, 0.1667, 0.4703], ["N", 0.1667, 0.6667, 0.4571], ["N", 0.3333, 1.0, 0.4571], ["N", 0.1667, 0.1667, 0.4571], ["N", 0.3333, 0.5, 0.4571], ["N", 0.5, 0.8333, 0.4571], ["N", 0.5, 0.3333, 0.4571], ["N", 0.6667, 0.6667, 0.4571], ["N", 0.8333, 1.0, 0.4571], ["N", 0.6667, 0.1667, 0.4571], ["N", 0.8333, 0.5, 0.4571], ["N", 0.0, 0.8333, 0.4571], ["N", 1.0, 0.3333, 0.4571], ["Ga", 0.1667, 0.6667, 0.4169], ["Ga", 0.3333, 1.0, 0.4169], ["Ga", 0.1667, 0.1667, 0.4169], ["Ga", 0.3333, 0.5, 0.4169], ["Ga", 0.5, 0.8333, 0.4169], ["Ga", 0.5, 0.3333, 0.4169], ["Ga", 0.6667, 0.6667, 0.4169], ["Ga", 0.8333, 1.0, 0.4169], ["Ga", 0.6667, 0.1667, 0.4169], ["Ga", 0.8333, 0.5, 0.4169], ["Ga", 0.0, 0.8333, 0.4169], ["Ga", 1.0, 0.3333, 0.4169], ["N", 0.0, 0.5, 0.4037], ["N", 0.1667, 0.8333, 0.4037], ["N", 0.0, 0.0, 0.4037], ["N", 0.1667, 0.3333, 0.4037], ["N", 0.3333, 0.6667, 0.4037], ["N", 0.3333, 0.1667, 0.4037], ["N", 0.5, 0.5, 0.4037], ["N", 0.6667, 0.8333, 0.4037], ["N", 0.5, 0.0, 0.4037], ["N", 0.6667, 0.3333, 0.4037], ["N", 0.8333, 0.6667, 0.4037], ["N", 0.8333, 0.1667, 0.4037], ["Ga", 0.0, 0.5, 0.3634], ["Ga", 0.1667, 0.8333, 0.3634], ["Ga", 0.0, 0.0, 0.3634], ["Ga", 0.1667, 0.3333, 0.3634], ["Ga", 0.3333, 0.6667, 0.3634], ["Ga", 0.3333, 0.1667, 0.3634], ["Ga", 0.5, 0.5, 0.3634], ["Ga", 0.6667, 0.8333, 0.3634], ["Ga", 0.5, 0.0, 0.3634], ["Ga", 0.6667, 0.3333, 0.3634], ["Ga", 0.8333, 0.6667, 0.3634], ["Ga", 0.8333, 0.1667, 0.3634], ["N", 0.1667, 0.6667, 0.3503], ["N", 0.3333, 1.0, 0.3503], ["N", 0.1667, 0.1667, 0.3503], ["N", 0.3333, 0.5, 0.3503], ["N", 0.5, 0.8333, 0.3503], ["N", 0.5, 0.3333, 0.3503], ["N", 0.6667, 0.6667, 0.3503], ["N", 0.8333, 1.0, 0.3503], ["N", 0.6667, 0.1667, 0.3503], ["N", 0.8333, 0.5, 0.3503], ["N", 0.0, 0.8333, 0.3503], ["N", 1.0, 0.3333, 0.3503], ["H", 0.3333, 1.0, 0.3293], ["H", 0.1667, 0.1667, 0.3293], ["H", 0.3333, 0.5, 0.3293], ["H", 0.5, 0.8333, 0.3293], ["H", 0.6667, 0.6667, 0.3293], ["H", 0.6667, 0.1667, 0.3293], ["H", 0.8333, 0.5, 0.3293], ["H", 0.0, 0.8333, 0.3293], ["H", 1.0, 0.3333, 0.3293], ["Ga", 0.0008, 0.5027, 0.0018], ["Ga", 0.1702, 0.8343, 0.0013], ["Ga", 0.0027, 0.9989, 0.9996], ["Ga", 0.1675, 0.3335, 0.999], ["Ga", 0.3323, 0.6635, 0.0011], ["Ga", 0.3334, 0.1662, 0.9997], ["Ga", 0.4978, 0.494, 0.0005], ["Ga", 0.6664, 0.833, 0.9993], ["Ga", 0.5021, 0.9999, 0.0003], ["Ga", 0.6684, 0.3363, 0.0007], ["Ga", 0.8391, 0.6669, 0.9998], ["Ga", 0.8381, 0.1656, 0.9999], ["N", 0.17, 0.6688, 0.0143], ["N", 0.3369, 0.0018, 0.0131], ["N", 0.1668, 0.167, 0.013], ["N", 0.3332, 0.4974, 0.0135], ["N", 0.5008, 0.8313, 0.0131], ["N", 0.4989, 0.3292, 0.0139], ["N", 0.6676, 0.6646, 0.0114], ["N", 0.834, 0.9962, 0.0132], ["N", 0.671, 0.1683, 0.0122], ["N", 0.8333, 0.5012, 0.0144], ["N", 0.0027, 0.8336, 0.0138], ["N", 0.003, 0.3357, 0.0129], ["Ga", 0.1673, 0.6673, 0.0539], ["Ga", 0.3339, 0.0007, 0.0533], ["Ga", 0.1666, 0.1668, 0.053], ["Ga", 0.3328, 0.4991, 0.0534], ["Ga", 0.5003, 0.833, 0.0533], ["Ga", 0.4995, 0.3324, 0.0535], ["Ga", 0.667, 0.6665, 0.0526], ["Ga", 0.8336, 0.9992, 0.0531], ["Ga", 0.6676, 0.1673, 0.0529], ["Ga", 0.8332, 0.5006, 0.0538], ["Ga", 0.0002, 0.8336, 0.0535], ["Ga", 0.0009, 0.3337, 0.0532], ["N", 0.0, 0.5, 0.0666], ["N", 0.1667, 0.8333, 0.0666], ["N", 0.0, 0.0, 0.0666], ["N", 0.1667, 0.3333, 0.0666], ["N", 0.3333, 0.6667, 0.0666], ["N", 0.3333, 0.1667, 0.0666], ["N", 0.5, 0.5, 0.0666], ["N", 0.6667, 0.8333, 0.0666], ["N", 0.5, 0.0, 0.0666], ["N", 0.6667, 0.3333, 0.0666], ["N", 0.8333, 0.6667, 0.0666], ["N", 0.8333, 0.1667, 0.0666], ["Ga", 0.0, 0.5, 0.1068], ["Ga", 0.1667, 0.8333, 0.1068], ["Ga", 0.0, 0.0, 0.1068], ["Ga", 0.1667, 0.3333, 0.1068], ["Ga", 0.3333, 0.6667, 0.1068], ["Ga", 0.3333, 0.1667, 0.1068], ["Ga", 0.5, 0.5, 0.1068], ["Ga", 0.6667, 0.8333, 0.1068], ["Ga", 0.5, 0.0, 0.1068], ["Ga", 0.6667, 0.3333, 0.1068], ["Ga", 0.8333, 0.6667, 0.1068], ["Ga", 0.8333, 0.1667, 0.1068], ["N", 0.1667, 0.6667, 0.12], ["N", 0.3333, 1.0, 0.12], ["N", 0.1667, 0.1667, 0.12], ["N", 0.3333, 0.5, 0.12], ["N", 0.5, 0.8333, 0.12], ["N", 0.5, 0.3333, 0.12], ["N", 0.6667, 0.6667, 0.12], ["N", 0.8333, 1.0, 0.12], ["N", 0.6667, 0.1667, 0.12], ["N", 0.8333, 0.5, 0.12], ["N", 0.0, 0.8333, 0.12], ["N", 1.0, 0.3333, 0.12], ["Ga", 0.1667, 0.6667, 0.1603], ["Ga", 0.3333, 1.0, 0.1603], ["Ga", 0.1667, 0.1667, 0.1603], ["Ga", 0.3333, 0.5, 0.1603], ["Ga", 0.5, 0.8333, 0.1603], ["Ga", 0.5, 0.3333, 0.1603], ["Ga", 0.6667, 0.6667, 0.1603], ["Ga", 0.8333, 1.0, 0.1603], ["Ga", 0.6667, 0.1667, 0.1603], ["Ga", 0.8333, 0.5, 0.1603], ["Ga", 0.0, 0.8333, 0.1603], ["Ga", 1.0, 0.3333, 0.1603], ["N", 0.0, 0.5, 0.1734], ["N", 0.1667, 0.8333, 0.1734], ["N", 0.0, 0.0, 0.1734], ["N", 0.1667, 0.3333, 0.1734], ["N", 0.3333, 0.6667, 0.1734], ["N", 0.3333, 0.1667, 0.1734], ["N", 0.5, 0.5, 0.1734], ["N", 0.6667, 0.8333, 0.1734], ["N", 0.5, 0.0, 0.1734], ["N", 0.6667, 0.3333, 0.1734], ["N", 0.8333, 0.6667, 0.1734], ["N", 0.8333, 0.1667, 0.1734], ["Ga", 0.0, 0.5, 0.2137], ["Ga", 0.1667, 0.8333, 0.2137], ["Ga", 0.0, 0.0, 0.2137], ["Ga", 0.1667, 0.3333, 0.2137], ["Ga", 0.3333, 0.6667, 0.2137], ["Ga", 0.3333, 0.1667, 0.2137], ["Ga", 0.5, 0.5, 0.2137], ["Ga", 0.6667, 0.8333, 0.2137], ["Ga", 0.5, 0.0, 0.2137], ["Ga", 0.6667, 0.3333, 0.2137], ["Ga", 0.8333, 0.6667, 0.2137], ["Ga", 0.8333, 0.1667, 0.2137], ["N", 0.1667, 0.6667, 0.2269], ["N", 0.3333, 1.0, 0.2269], ["N", 0.1667, 0.1667, 0.2269], ["N", 0.3333, 0.5, 0.2269], ["N", 0.5, 0.8333, 0.2269], ["N", 0.5, 0.3333, 0.2269], ["N", 0.6667, 0.6667, 0.2269], ["N", 0.8333, 1.0, 0.2269], ["N", 0.6667, 0.1667, 0.2269], ["N", 0.8333, 0.5, 0.2269], ["N", 0.0, 0.8333, 0.2269], ["N", 1.0, 0.3333, 0.2269], ["H", 0.3333, 1.0, 0.2478], ["H", 0.1667, 0.1667, 0.2478], ["H", 0.3333, 0.5, 0.2478], ["H", 0.5, 0.8333, 0.2478], ["H", 0.6667, 0.6667, 0.2478], ["H", 0.6667, 0.1667, 0.2478], ["H", 0.8333, 0.5, 0.2478], ["H", 0.0, 0.8333, 0.2478], ["H", 1.0, 0.3333, 0.2478], ["Ti", 0.52, 0.8534, 0.6335], ["O", 0.9026, 0.425, 0.8686], ["Ti", 0.7638, 0.9753, 0.8935], ["O", 0.3146, 0.0304, 0.8584], ["Ti", 0.9113, 0.4462, 0.6902], ["O", 0.2985, 0.0291, 0.9088], ["O", 0.4477, 0.9699, 0.7607], ["Ga", 0.5045, 0.3496, 0.6328], ["O", 0.8774, 0.1584, 0.9638], ["O", 0.6001, 0.824, 0.7644], ["O", 0.2651, 0.847, 0.8094], ["O", 0.8692, 0.0462, 0.8629], ["Ti", 0.9992, 0.1692, 0.9388], ["Ti", 0.3299, 0.3324, 0.9405], ["Ti", 0.5852, 0.9547, 0.7453], ["Ti", 0.2872, 0.14, 0.8332], ["Ti", 0.5579, 0.6372, 0.7708], ["O", 0.3693, 0.2777, 0.86], ["Ti", 0.7563, 0.0999, 0.8014], ["O", 0.0496, 0.3772, 0.7643], ["O", 0.5259, 0.725, 0.6586], ["O", 0.371, 0.5209, 0.7656], ["O", 0.9982, 0.5464, 0.966], ["O", 0.3963, 0.1446, 0.8044], ["O", 0.9805, 0.2785, 0.9138], ["O", 0.8489, 0.0112, 0.8088], ["O", 0.6179, 0.9888, 0.6654], ["O", 0.7151, 0.4584, 0.832], ["O", 0.0554, 0.8293, 0.917], ["O", 0.0299, 0.5895, 0.6581], ["O", 0.1059, 0.5887, 0.918], ["O", 0.8353, 0.2804, 0.8099], ["Ti", 0.1998, 0.6597, 0.674], ["O", 0.7481, 0.1188, 0.762], ["Ti", 0.2117, 0.5175, 0.7773], ["O", 0.799, 0.7745, 0.8382], ["O", 0.2134, 0.5616, 0.8136], ["O", 0.1129, 0.0869, 0.8237], ["Ti", 0.8547, 0.5184, 0.633], ["O", 0.6693, 0.3762, 0.9642], ["Ga", 0.3284, 0.5211, 0.6324], ["O", 0.91, 0.6691, 0.6086], ["O", 0.5944, 0.2364, 0.8762], ["Ti", 0.1543, 0.6803, 0.8268], ["O", 0.0034, 0.7244, 0.7455], ["O", 0.509, 0.8282, 0.7122], ["O", 0.5099, 0.9861, 0.9629], ["O", 0.1503, 0.942, 0.6576], ["O", 0.1609, 0.3703, 0.6169], ["O", 0.2303, 0.6737, 0.7602], ["Ti", 0.1555, 0.8802, 0.8808], ["Ti", 0.1765, 0.0143, 0.9378], ["O", 0.8616, 0.1534, 0.6136], ["Ti", 0.9315, 0.9677, 0.838], ["O", 0.8711, 0.6978, 0.9613], ["O", 0.949, 0.4456, 0.6131], ["O", 0.5447, 0.4349, 0.666], ["Ga", 0.8702, 0.3086, 0.7538], ["Ti", 0.2836, 0.6127, 0.9283], ["O", 0.3121, 0.6352, 0.9638], ["O", 0.6346, 0.794, 0.8968], ["O", 0.1563, 0.7348, 0.8631], ["O", 0.6742, 0.5995, 0.7524], ["Ti", 0.7099, 0.5626, 0.681], ["Ga", 0.9526, 0.4227, 0.9047], ["O", 0.915, 0.2867, 0.6674], ["O", 0.668, 0.5376, 0.8777], ["O", 0.3398, 0.831, 0.6585], ["Ti", 0.0066, 0.8367, 0.6339], ["O", 0.5797, 0.5952, 0.8051], ["Ti", 0.7647, 0.1296, 0.6887], ["O", 0.4605, 0.4481, 0.9637], ["Ti", 0.4469, 0.9673, 0.69], ["Ga", 0.8083, 0.809, 0.9424], ["O", 0.673, 0.3959, 0.6142], ["Ti", 0.1547, 0.7249, 0.7339], ["Ti", 0.4199, 0.996, 0.7976], ["O", 0.6682, 0.0411, 0.9134], ["O", 0.1687, 0.8425, 0.9629], ["Ti", 0.6304, 0.8193, 0.6882], ["O", 0.2475, 0.5366, 0.6644], ["O", 0.2778, 0.8575, 0.7088], ["O", 0.8095, 0.4305, 0.7673], ["O", 0.3122, 0.1571, 0.9615], ["O", 0.4494, 0.4684, 0.6156], ["O", 0.6759, 0.6286, 0.9269], ["O", 0.4629, 0.9754, 0.6152], ["Ti", 0.7355, 0.4144, 0.8694], ["O", 0.7982, 0.9998, 0.6997], ["O", 0.4302, 0.0911, 0.6685], ["Ti", 0.418, 0.1871, 0.8851], ["O", 0.4036, 0.7854, 0.9181], ["O", 0.4773, 0.3304, 0.9161], ["O", 0.5763, 0.0147, 0.8136], ["O", 0.9722, 0.9502, 0.615], ["O", 0.3702, 0.173, 0.6183], ["O", 0.813, 0.5256, 0.7094], ["Ti", 0.6538, 0.6046, 0.8389], ["Ti", 0.0315, 0.6894, 0.9445], ["O", 0.6836, 0.6942, 0.698], ["O", 0.6678, 0.8385, 0.9602], ["O", 0.1706, 0.8632, 0.613], ["O", 0.7982, 0.4501, 0.9134], ["O", 0.0373, 0.9138, 0.8646], ["O", 0.0924, 0.5771, 0.7077], ["O", 0.8565, 0.3014, 0.7153], ["O", 0.7699, 0.4147, 0.6647], ["O", 0.1685, 0.3174, 0.9604], ["O", 0.9879, 0.6122, 0.8118], ["Ga", 0.9794, 0.3081, 0.6314], ["O", 0.3655, 0.6823, 0.6138], ["Ti", 0.3159, 0.9941, 0.6391], ["Ti", 0.5456, 0.5999, 0.894], ["Ti", 0.6564, 0.4501, 0.9334], ["O", 0.6049, 0.0872, 0.7118], ["O", 0.3654, 0.5052, 0.9153], ["O", 0.0114, 0.9902, 0.9614], ["Ti", 0.5617, 0.9072, 0.9381], ["Ga", 0.8338, 0.444, 0.8064], ["O", 0.5086, 0.6076, 0.8588], ["Ga", 0.8226, 0.5795, 0.7464], ["O", 0.1693, 0.1649, 0.9218], ["O", 0.6526, 0.8667, 0.6122], ["O", 0.8789, 0.9722, 0.92], ["O", 0.8431, 0.6753, 0.6553]]}, "definitions": "The barrier for holes is the channel's valence edge less the insulator's, and that for electrons is the insulator's conduction edge less the channel's. By our own rule, the glass's valence edge passes over one filled level for every 20 anions, which in oxides usually puts it 0.2 to 0.7 eV under the highest, and with nitrogen can put it further. Its conduction edge passes over up to as many empty levels that are spread over fewer than ten atoms.", "run_times": ["r²SCAN and HSE06 on the channel's crystal (4 atoms): 11 s on 16 vCPUs (Intel Xeon).", "melt, quench and vibrations of the glass with PET-MAD, 6 runs (116 atoms): 2,723 to 2,980 s each on 4 vCPUs (AMD EPYC).", "r²SCAN relaxation of the glass in the DFT code, 6 runs (116 atoms): 163 to 1,344 s each on 16 vCPUs (AMD EPYC).", "levels of the glass in the DFT code, once with HSE06 and twice with dielectric-dependent PBE0, 6 runs (116 atoms): 419 to 991 s each on 16 vCPUs (AMD EPYC, Intel Xeon).", "melt and quench of the insulator on the channel with PET-MAD, 10 runs (293 atoms): 1,425 to 4,630 s each on 16 vCPUs (AMD EPYC).", "r²SCAN relaxation of the stack in the DFT code, 10 runs (383 atoms): 348 to 1,400 s each on 16 vCPUs (AMD EPYC, Intel Xeon)."]}